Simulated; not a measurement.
{"formula": "AgZn2MnSe4", "space_group": "I-42m", "property": "lattice thermal conductivity", "of": {"temperature_K": 600}, "method": {"name": "the phonons' Boltzmann equation with three-phonon, four-phonon and isotope scattering but none by electrons or spins, and wave-like tunnelling between branches, on forces from r²SCAN", "program": "The DFT code, phono3py 4.13 and FourPhonon 1.3, with our own scripts for the force constants", "known_error": "In our tests near 300 K, some in PBEsol, crystals that were too anharmonic for this method or had imaginary modes came out at 0.3 to 4 times the measured value."}, "notes": ["The crystal is taken as perfectly ordered, and any mixing of its elements on one kind of site, as in a solid solution, would usually lower the conductivity, and greatly if their masses differ widely.", "The supercells' electrons are smeared by 0.2 eV, which weakens any anomaly that comes from the Fermi surface.", "Wavevectors q are in the reciprocal axes of the conventional cell.", "The remaining notes are on the crystal's structure and ground state.", "Without a U, r²SCAN can turn an insulating sulfide or selenide with moments into a metal, as r²SCAN did GaV₄S₈ in our tests, though most such metals had no gap in HSE06 either.", "r²SCAN can give a metal moments that are too large, or that the real one lacks, and can choose the wrong order."], "caution": "Some of these results are doubtful; see the notes after them.", "structure": {"cell": {"a": 5.656, "c": 11.928}, "sites": [["Ag", "2a", 0, 0, 0], ["Zn", "4d", 0, 0.5, 0.25], ["Mn", "2b", 0, 0, 0.5], ["Se", "8i", 0.2391, 0.2391, 0.3685]], "relaxed_in": "r²SCAN", "starting_structure": "a calculated one from the Alexandria database"}, "values": {"conductivity_W_per_m_K": null}, "ground_state": {"method": "r²SCAN", "program": "dft", "energy_above_hull_meV_per_atom": 58, "magnetic_order": "ferromagnetic"}, "notes_on_the_results": {"notes": ["The conductivity isn't settled, since in displacements as large as thermal motion's at 600 K the cubic forces are 37.2% of the harmonic ones, and we trust force constants of the lattice at rest only up to 30%. Its phonons' widths are on average 6.3% of their frequencies. The fitted force constants give no imaginary phonon.", "The solution itself came to 1.28 W/(m K), as a mean over directions. That and the figures below may be far off, and count as no values. In our tests, crystals that were too anharmonic mostly came out at 0.4 to 0.9 times their measured conductivities, but CuI at 4 times. The force constants were fitted to the forces in 140 randomly displaced supercells, without the long-range forces of Born charges, which need a gap.", "By direction, the solution came to 1.29 W/(m K) in the plane of a and b, and 1.28 along c.", "The forces are those of the ferromagnetic state that was calculated, at 0 K. Heat that the spins carry is left out, and so is their scattering of phonons. That scattering would lower the lattice's part, above all where the spins are disordered. In r²SCAN the crystal has no gap, or one of under 0.1 eV. Heat that electrons carry, which is most of a good metal's, is left out, and so is their scattering of phonons. In our test, InAs, InSb and black phosphorus, whose calculated gaps are under 0.1 eV, came within 13% of their measured conductivities. Cu, TiC and θ-TaN came within 15% of the lattice's part in published calculations that have that scattering, but W was 4 times as high. Al was about 2 to 3.5 times as high as published even without it. TiN, HfN, TaC and NbC, which were checked for their high values, were 4 to 9 times as high as published lattice parts.", "The heat capacity is 1.72 MJ/(m³ K). In displacements as large as classical thermal motion's, the cubic forces are 37% of the harmonic ones. The strongest bonds set that figure, which says little of a loosely held atom. Over all the modes, most of which carry little heat, the phonons' widths are on average 6.3% of their frequencies, and would be 3.3% without four-phonon scattering. Four-phonon collisions make 34% of the scattering of those that carry the heat.", "Half of the heat is carried by phonons below 24 cm⁻¹, and nine tenths below 91, in a spectrum that reaches 256 and whose widest gap runs from 209 to 227. Half is carried by free paths of over 30 nm, in modes that hold 0.49% of the heat capacity. Half is carried by phonons that are faster than 1.7 km/s, and half by those that live longer than 13 ps. These medians follow whichever modes still carry the heat, so more scattering can raise them.", "By frequency, in steps of 20 cm⁻¹ from zero, the shares of the heat are 38, 32, 10, 7, 6 and 3%, with 3% above 120. By branch, counted from the lowest at each wavevector, the first 6 carry 29, 25, 18, 4, 5 and 3%, and the other 18 together 17%.", "These are the 8 modes with the largest shares of the heat on this mesh of 1,210 wavevectors, each with its number of equivalent wavevectors, its frequency, speed and lifetime, and their joint share: branch 3 at q = (1/11, 0, 0), ×4, 19 cm⁻¹, 3.5 km/s, 40 ps, 5.7%; branch 2 at q = (1/11, 0, 0), ×4, 11 cm⁻¹, 2.1 km/s, 93 ps, 4.7%; branch 1 at q = (1/11, 0, 1/5), ×8, 11 cm⁻¹, 1.4 km/s, 100 ps, 4.1%; branch 3 at q = (0, 0, 1/5), ×2, 22 cm⁻¹, 3.9 km/s, 42 ps, 3.8%; branch 1 at q = (1/11, 0, 0), ×4, 10 cm⁻¹, 1.8 km/s, 92 ps, 3.5%; branch 2 at q = (1/11, 0, 1/5), ×8, 16 cm⁻¹, 1.9 km/s, 41 ps, 3.1%; branch 3 at q = (1/11, 0, 1/5), ×8, 31 cm⁻¹, 3.7 km/s, 11 ps, 3.1%; branch 1 at q = (1/11, 1/11, 1/5), ×8, 14 cm⁻¹, 1.6 km/s, 55 ps, 2.6%. The modes nearest Γ also stand for the longer waves that the mesh misses, so their shares, and those of the lowest frequencies, depend on the mesh. The four-phonon rates are sampled at random, so the lifetime and share of a mode that is scattered mostly that way can be far off.", "It would be 52% higher without four-phonon scattering, the same with one isotope of each element, and 1% lower by relaxation times, which treat every collision as resisting the flow. Tunnelling between modes gives 11% of it, or 0.15 W/(m K), which is left out of the shares of the heat above. Our own correction for the longest sound waves, which phono3py's mesh samples poorly, gives 14% of the conductivity. In grains of 100 nm, whose walls scatter every phonon, it is 0.92 W/(m K), or 72% as much. That includes 0.15 W/(m K) of tunnelling, which was calculated again with the walls' scattering added to the modes' widths. Of the heat in those grains, tunnelling aside, half is carried below 33 cm⁻¹ and nine tenths below 100, and the lowest three branches carry 60%. With tunnelling, the conductivity within such a grain is 0.95 W/(m K) along a, 0.95 along b and 0.86 along c. Tunnelling isn't calculated again for the mean values without four-phonon scattering and with one isotope of each element, but is held at 0.15 W/(m K).", "By the fitted force constants, the lowest optical mode at Γ is 50 cm⁻¹, moving the atoms mostly perpendicular to c, with 47% of its kinetic energy on Ag, 31% on Se and 22% on Zn; and the lowest mode of the waves that double the cell, at the zone-boundary point q = (0, 0, 1), is 36 cm⁻¹, moving the atoms mostly perpendicular to c, with 45% of its kinetic energy on Ag, 36% on Se and 18% on Zn. Under 40 cm⁻¹ the fit can be off by tens of cm⁻¹, and can hide a weak instability. A mode can be low because its atoms are heavy, so these shares needn't show which atom is held most loosely.", "At 600 K its phonons are strongly damped. Heat then also shifts their frequencies, which is left out, and can change the value by a third or more.", "A separate calculation of its harmonic spectrum, by frozen waves, found no imaginary mode at its own wavevectors.", "The remaining notes are on the crystal's structure and ground state.", "The Mn ions lie on a symmetry axis and, by a rough count from the net moment, may have their d level partly filled. Uniform strains that split it led to no clearly lower state, but no run started from a Jahn–Teller distortion that alternates from ion to ion. So r²SCAN could have missed a gap that needs such a distortion, or an order of the orbitals or charges."]}, "run_times": {"this_property": ["Drawing of randomly displaced supercells: 1 s on 4 vCPUs (AMD EPYC).", "r²SCAN single point, 144 runs (spin-polarised): from 23 s (24 atoms, 36 k-points) to 2.5 min (24 atoms, 40 k-points) on 16 vCPUs, summing to 1.8 h.", "phono3py and FourPhonon, phonon Boltzmann transport with three-phonon scattering and randomly sampled four-phonon processes, after a fit of force constants to given forces (8 atoms, 1,210 three-phonon q-points): 2.6 min on 16 vCPUs (Intel Xeon).", "Together these used 30 vCPU-hours."]}}